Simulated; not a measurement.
{"formula": "Sc4Rh2Pd3", "space_group": "P-3m1", "property": "relaxed structure and formation energy", "method": {"name": "r²SCAN", "program": "dft", "known_error": "On alloys and other crystals with few anions or none in our tests, it missed measured formation enthalpies by 0.05 eV per atom and volumes by 1.5% on average. Its competing phases and elements may have used any of our builds. Put on one zero, their energies agreed within 0.13 meV per atom in nine of ten, but about one magnetic run in fifty ended in another state."}, "notes": ["A learned potential took the relaxation's first steps, and DFT finished it. No distortion of lower symmetry was looked for, except any that an order of spins or orbitals brings, so the crystal may be unstable against one.", "The hull is built from a list of measured and predicted phases of these elements, in the same method. Most of those were relaxed by a learned potential and then loosely by DFT, which in a few left the potential's cell as it was.", "In our tests the cohesive energies of 22 transition metals missed by 0.4 eV per atom on average, and a compound carries its elements' errors in proportion.", "The states at the Fermi level are averaged over about 0.1 eV.", "A label such as Sc1 counts that element's sites, in the structure's order.", "The formation energy is relative to hcp Sc (ferromagnetic in r²SCAN, unlike the real metal; the moments lower that metal by about 40 meV per Sc atom), fcc Rh and fcc Pd (ferromagnetic in r²SCAN, unlike the real metal; the moments lower that metal by about 10 meV per Pd atom).", "Our list of phases has no other structure of this formula, so none was compared."], "values": {"formation_energy_eV_per_atom": -0.883, "energy_above_hull_meV_per_atom": 104, "cohesive_energy_eV_per_atom": 5.25, "band_gap_eV": 0.0, "states_at_fermi_level_per_eV_per_atom": 0.52, "unenhanced_sommerfeld_coefficient_mJ_per_K2_per_mol_of_atoms": 1.23, "density_g_per_cm3": 7.71, "volume_Å3_per_atom": 16.87, "magnetic_order": "none", "dimensions_of_bonding": 3, "is_polar": false, "nearest_neighbours_Å": {"Sc–Rh": 2.74, "Sc–Pd": 2.75}, "neighbours": {"Sc1": "7 Pd (3 at 2.75, 1 at 2.87 and 3 at 3.31 Å), 3 Rh at 2.78 Å and 4 Sc (1 at 2.97 and 3 at 3.21 Å)", "Sc2": "4 Rh (3 at 2.74 and 1 at 2.85 Å), 4 Pd (3 at 2.77 and 1 at 2.81 Å) and 6 Sc (3 at 3.21 and 3 at 3.25 Å)", "Rh": "7 Sc (3 at 2.74, 3 at 2.78 and 1 at 2.85 Å) and 7 Pd (1 at 3.05, 3 at 3.20 and 3 at 3.22 Å)", "Pd1": "8 Sc (6 at 2.77 and 2 at 2.87 Å) and 6 Rh at 3.20 Å", "Pd2": "7 Sc (3 at 2.75, 1 at 2.81 and 3 at 3.31 Å), 3 Pd at 2.83 Å and 4 Rh (1 at 3.05 and 3 at 3.22 Å)"}, "lowest_mixture_of_other_formulas": [{"formula": "ScRh", "space_group": "Pm-3m", "share_of_atoms": 0.444, "formation_energy_eV_per_atom": -1.075, "structure_is_from": "the Materials Project"}, {"formula": "Sc3Pd5", "space_group": "Cmcm", "share_of_atoms": 0.296, "formation_energy_eV_per_atom": -0.917, "structure_is_from": "OQMD"}, {"formula": "Sc3Pd4", "space_group": "R-3", "share_of_atoms": 0.259, "formation_energy_eV_per_atom": -0.918, "structure_is_by_analogy": true}], "energy_above_that_mixture_meV_per_atom": 104}, "structure": {"cell": {"a": 4.486, "c": 8.712}, "sites": [["Sc", "2c", 0, 0, 0.3298], ["Sc", "2d", "1/3", "2/3", 0.1123], ["Rh", "2d", "1/3", "2/3", 0.7848], ["Pd", "1a", 0, 0, 0], ["Pd", "2d", "1/3", "2/3", 0.4344]], "relaxed_in": "r²SCAN", "before_relaxation": {"source": "a calculated one from the Alexandria database", "space_group": "P-3m1", "cell": {"a": 4.526, "c": 8.72}, "sites": [["Sc", "2c", 0, 0, 0.3291], ["Sc", "2d", "1/3", "2/3", 0.1119], ["Rh", "2d", "1/3", "2/3", 0.7846], ["Pd", "1a", 0, 0, 0], ["Pd", "2d", "1/3", "2/3", 0.4347]]}}, "notes_on_the_results": {"notes": ["No lower state came from starting with parallel or opposed spins."]}, "run_times": {"relaxation_and_ground_state": ["The learned potential PET-MAD, first guess at the structure, which DFT may not use (9 atoms): 13 s on 4 vCPUs (AMD EPYC).", "r²SCAN single point, 8 runs (9 atoms): from 10 s (256 k-points, light settings) to 35 s (726 k-points) on 4 vCPUs (Intel Xeon), summing to 2.8 min.", "r²SCAN single point, 4 runs (18 atoms, 128 k-points, spin-polarised, light settings): 9 to 34 s each on 16 vCPUs, summing to 73 s.", "r²SCAN relaxation (9 atoms, 375 k-points, 5 steps): 6 s on 16 vCPUs (AMD EPYC).", "r²SCAN single point with band energies (9 atoms, 375 k-points, bands at 208 k-points): 8 s on 16 vCPUs (AMD EPYC).", "Together these used 35 vCPU-minutes."]}}